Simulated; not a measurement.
{"series": "The I1 stacking fault on (0 0 0 1) in wurtzite ZnO, by normal strain", "what_changes": "the normal strain", "about": "These values are gathered from the members' own records, and the series may have further members that aren't given here. A pair of members is compared in the methods that have both. The methods disagree on it if two put it in opposite orders, each by more than any stated margin, and it's otherwise too close to tell if one is within that margin. Signs are counted likewise. A percentage is null where the mean size is within the margin. Agreement between methods doesn't show that they're right.", "quantities": [{"quantity": "the fault's energy, in mJ/m²", "methods_and_checks": [{"for": ["−3% of normal strain", "+3% of normal strain"], "about": "r²SCAN relaxed a member in the DFT code, with plane waves and PAW, and any other functional is a single point on that structure, scaled to its own volume but for HSE06 and TASK. The strain lies along the normal, with the plane's lattice held. Every functional's energy is at r²SCAN's constant normal stress, and counts the work done against that, which is most of the strain's effect, so their agreement on it says little. Against measured intrinsic, I2 and single Shockley faults in 20 semiconductors, the median error was 10% (6 mJ/m²) in r²SCAN, 11% in HSE06, 18% in PBEsol and 29% in LDA. r²SCAN missed by a factor of 1.7 to 4.6 in ZnO, where it was low, and in GaN, InN, BeO, ZnS and ZnSe, where it was high. Other stackings' energies weren't checked. The effect of strain or of carriers hasn't been checked against measurements."}, {"for": ["none"], "about": "r²SCAN relaxed a member in the DFT code, with plane waves and PAW, and any other functional is a single point on that structure, scaled to its own volume but for HSE06 and TASK. Against measured intrinsic, I2 and single Shockley faults in 20 semiconductors, the median error was 10% (6 mJ/m²) in r²SCAN, 11% in HSE06, 18% in PBEsol and 29% in LDA. r²SCAN missed by a factor of 1.7 to 4.6 in ZnO, where it was low, and in GaN, InN, BeO, ZnS and ZnSe, where it was high. Other stackings' energies weren't checked."}], "members": [{"member": "−3% of normal strain", "r2SCAN": 43.8, "HSE06": 53.3, "PBEsol": 34.7, "LDA": 32.0}, {"member": "none", "r2SCAN": 34.1, "HSE06": 40.9, "PBEsol": 26.7, "LDA": 25.6}, {"member": "+3% of normal strain", "r2SCAN": 27.0, "HSE06": 31.9, "PBEsol": 20.8, "LDA": 20.8}], "agreement": {"margin": 2.0, "all methods": {"on_each_member's_sign": {"agree": 3, "disagree": 0}, "on_each_pair's_order": {"agree": 3, "disagree": 0}}, "HSE06 against r2SCAN": {"on_each_member's_sign": {"agree": 3, "disagree": 0}, "on_each_pair's_order": {"agree": 3, "disagree": 0}, "mean_difference": 7.07, "mean_absolute_difference_as_percent_of_the_mean_size": 20.2, "mean_absolute_difference_in_changes_between_members_as_percent_of_their_mean_size": 27.4}, "PBEsol against r2SCAN": {"on_each_member's_sign": {"agree": 3, "disagree": 0}, "on_each_pair's_order": {"agree": 3, "disagree": 0}, "mean_difference": -7.57, "mean_absolute_difference_as_percent_of_the_mean_size": 21.6, "mean_absolute_difference_in_changes_between_members_as_percent_of_their_mean_size": 17.3}, "LDA against r2SCAN": {"on_each_member's_sign": {"agree": 3, "disagree": 0}, "on_each_pair's_order": {"agree": 3, "disagree": 0}, "mean_difference": -8.83, "mean_absolute_difference_as_percent_of_the_mean_size": 25.3, "mean_absolute_difference_in_changes_between_members_as_percent_of_their_mean_size": 33.3}}}, {"quantity": "the narrowing of the gap in the repeated cell, in eV", "methods_and_checks": [{"for": ["−3% of normal strain", "+3% of normal strain"], "about": "Repeating the fault confines an edge that it doesn't bind, which lessens a narrowing or makes it negative. A lone fault has no such part. r²SCAN relaxed a member in the DFT code, with plane waves and PAW, and any other functional is a single point on that structure, scaled to its own volume but for HSE06 and TASK. Against 12 measured falls of an exciton's energy at stacking faults, HSE06's narrowing had a median error of 23% (0.03 eV). It was within 15% for six of seven faults in 4H-SiC and 78% too large for the (4,1) fault, and 31 to 52% too small in GaN, ZnO and GaAs. Other boundaries' levels weren't checked. Cells half as long again moved five narrowings by 0.02 eV (14%) on average, and more than doubled 3C-SiC's, which is polar. The effect of strain or of carriers hasn't been checked against measurements."}, {"for": ["none"], "about": "Repeating the fault confines an edge that it doesn't bind, which lessens a narrowing or makes it negative. A lone fault has no such part. r²SCAN relaxed a member in the DFT code, with plane waves and PAW, and any other functional is a single point on that structure, scaled to its own volume but for HSE06 and TASK. Against 12 measured falls of an exciton's energy at stacking faults, HSE06's narrowing had a median error of 23% (0.03 eV). It was within 15% for six of seven faults in 4H-SiC and 78% too large for the (4,1) fault, and 31 to 52% too small in GaN, ZnO and GaAs. Other boundaries' levels weren't checked. Cells half as long again moved five narrowings by 0.02 eV (14%) on average, and more than doubled 3C-SiC's, which is polar."}], "members": [{"member": "−3% of normal strain", "HSE06": 0.038, "r2SCAN": 0.033, "TASK": 0.046}, {"member": "none", "HSE06": 0.025, "r2SCAN": 0.021, "TASK": 0.03}, {"member": "+3% of normal strain", "HSE06": 0.016, "r2SCAN": 0.014, "TASK": 0.02}], "agreement": {"margin": 0.01, "all methods": {"on_each_member's_sign": {"agree": 3, "disagree": 0}, "on_each_pair's_order": {"agree": 2, "disagree": 0, "too_close_to_tell": 1}}, "r2SCAN against HSE06": {"on_each_member's_sign": {"agree": 3, "disagree": 0}, "on_each_pair's_order": {"agree": 2, "disagree": 0, "too_close_to_tell": 1}, "mean_difference": -0.00367, "mean_absolute_difference_as_percent_of_the_mean_size": 13.9, "mean_absolute_difference_in_changes_between_members_as_percent_of_their_mean_size": 13.6}, "TASK against HSE06": {"on_each_member's_sign": {"agree": 3, "disagree": 0}, "on_each_pair's_order": {"agree": 2, "disagree": 0, "too_close_to_tell": 1}, "mean_difference": 0.00567, "mean_absolute_difference_as_percent_of_the_mean_size": 21.5, "mean_absolute_difference_in_changes_between_members_as_percent_of_their_mean_size": 18.2}}}]}